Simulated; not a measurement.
{"material": "amorphous Ni₅₆Ir₂₈P₁₆", "nominal_atomic_percent": {"Ir": 28.0, "Ni": 56.0, "P": 16.0}, "how_its_cells_were_made": "The learned potential PET-MAD-S 1.6 cooled 6 melts of about 100 atoms (starting temperature 1800 to 2000 K) at 20 to 22 K/ps, with its pressure corrected to DFT's, to 45% of their starting temperature, and then to 300 K in a few ps. VASP, in r²SCAN at one k-point, without spin, then relaxed each glass's atoms and volume at 0 K. So fast a quench leaves more disorder than a real glass has, and the composition may really crystallise or unmix.", "cell": "Number 1 of 6. One cell's values scatter about the glass's.", "atoms_in_the_cell": {"Ir": 28, "Ni": 56, "P": 16}, "structure": {"method": "A learned potential's quench, relaxed in r²SCAN by VASP.", "cubic_cell_side_angstrom": 10.648, "positions_angstrom": {"Ir": [[3.45, 9.33, 6.85], [6.15, 6.7, 9.4], [9.65, 1.57, 7.56], [7.49, 3.15, 8.36], [10.22, 0.45, 9.96], [3.34, 1.34, 9.57], [8.59, 2.94, 3.3], [4.49, 1.1, 2.19], [8.52, 9.74, 6.72], [4.13, 5.0, 2.13], [8.26, 0.16, 3.98], [8.49, 5.65, 2.4], [6.32, 1.28, 6.32], [2.07, 1.06, 1.27], [10.33, 7.27, 1.43], [8.21, 5.1, 10.0], [2.95, 3.76, 8.76], [5.49, 4.21, 9.83], [4.38, 8.66, 9.46], [6.2, 7.07, 3.25], [7.28, 3.77, 5.68], [2.07, 7.62, 0.36], [0.7, 9.89, 7.35], [9.23, 5.71, 6.23], [2.56, 1.83, 4.0], [5.83, 1.52, 10.24], [0.59, 7.0, 7.71], [4.63, 3.28, 5.56]], "Ni": [[10.37, 2.24, 1.47], [7.9, 8.74, 2.28], [9.8, 3.02, 9.7], [1.5, 8.07, 5.47], [3.19, 6.55, 6.29], [1.37, 1.43, 8.3], [3.25, 1.34, 6.63], [10.1, 7.11, 4.09], [3.77, 7.54, 2.39], [5.85, 8.09, 0.9], [4.64, 0.25, 4.77], [6.24, 2.0, 3.85], [9.94, 3.37, 5.46], [2.74, 4.62, 4.26], [8.64, 7.35, 8.33], [6.72, 8.94, 8.5], [3.82, 3.05, 0.62], [7.03, 5.53, 7.47], [0.66, 1.33, 5.66], [0.69, 9.65, 1.19], [7.35, 7.55, 5.81], [1.92, 10.08, 9.82], [5.32, 9.46, 2.8], [10.56, 4.75, 0.83], [7.5, 9.93, 0.05], [6.25, 4.48, 3.41], [2.32, 5.03, 0.2], [1.78, 3.53, 2.14], [0.48, 0.48, 3.14], [8.2, 1.73, 0.16], [5.5, 5.8, 5.42], [10.59, 8.53, 9.72], [8.13, 7.53, 0.11], [0.06, 4.75, 3.48], [2.9, 10.03, 3.39], [5.95, 9.5, 6.3], [0.65, 4.82, 9.0], [1.43, 8.26, 3.0], [2.96, 6.34, 8.83], [6.48, 3.13, 1.41], [9.21, 0.11, 1.61], [4.73, 5.1, 7.61], [1.07, 3.35, 7.04], [5.04, 2.55, 8.01], [6.9, 0.64, 1.92], [3.38, 9.56, 1.09], [1.73, 5.98, 2.34], [4.4, 8.16, 4.78], [6.33, 5.64, 1.08], [4.24, 6.43, 0.17], [1.02, 5.46, 5.67], [5.24, 7.44, 7.25], [1.37, 2.8, 10.39], [10.45, 9.65, 4.89], [7.45, 0.66, 8.55], [5.02, 0.11, 8.2]], "P": [[7.7, 5.77, 4.52], [0.36, 2.61, 3.66], [2.08, 10.39, 5.36], [8.46, 1.69, 5.62], [9.84, 7.96, 6.15], [2.7, 6.82, 4.15], [9.94, 9.12, 2.87], [2.87, 4.42, 6.53], [9.63, 3.96, 7.71], [6.75, 9.1, 4.34], [2.21, 8.38, 8.56], [4.37, 3.12, 3.27], [10.08, 6.42, 9.87], [8.81, 9.55, 9.0], [5.35, 10.14, 0.48], [8.62, 3.64, 1.11]]}}, "density": {"method": "The volume that VASP's r²SCAN gave after the learned potential's quench.", "known_error": "Against 31 measured amorphous metals it was 3% high on average, and its root-mean-square error in a change was 9%.", "g_per_cm3": 12.6}, "resistivity": {"method": "Calculated by the Kubo–Greenwood formula, in r²SCAN without spin, by our plane-wave PAW DFT code, at 500 eV on a shifted 3×3×3 mesh. The formula's delta function is broadened to a half-width of 0.1 eV at 1/e of its height. The conductivity is averaged over the axes. The structure is VASP's relaxed one, with no thermal motion, so the temperature enters only by the Fermi function. Spin–orbit coupling, localisation beyond the cell, and a real sample's impurities, voids and surfaces are left out.", "known_error": "It narrowly missed our bar on 93 measured amorphous metals with under 40% of Mn, Fe and Co. It was about 10% low on average, and the root-mean-square error of the logarithm was 26% (32% among films), against 53% for one constant. By a split made afterwards, the 71 that are based on transition metals give 21% against 28%, with 83% of clearly different pairs in the right order, where our bar is 85%. All ten that measure over 300 µΩ cm came out at 0.4 to 0.7 of that. Only one of the 93 held nitrogen, and none was a boride or phosphide of an early transition metal.", "at_300_k_microohm_cm": 119.0, "at_other_broadenings_microohm_cm": {"0.05 eV": 120.0, "0.2 eV": 118.0, "0.4 eV": 117.0}, "notes_on_the_results": {"cautions": ["Among the checked alloys that were calculated at 100 to 200 µΩ cm, one constant did as well as this method (22%), so a small difference from another such alloy may not be real."]}}, "density_of_states": {"method": "Our sums over the same levels, in r²SCAN without spin, by our plane-wave PAW DFT code, each broadened by exp(−x²/s²) with s = 0.15 eV, and counting both spins.", "known_error": "It wasn't checked against measurements. A measured Sommerfeld coefficient is larger than the bare one, by the electrons' coupling to vibrations and spins.", "at_the_fermi_level_per_ev_and_atom": 1.0}, "run_times": ["r²SCAN ground state and Kubo–Greenwood sums in our DFT code (100 atoms): 222 s on 16 vCPUs (AMD EPYC)."]}